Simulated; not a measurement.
{"formula": "C16H16", "space_group": "P2_1/c", "property": "spin–orbit splittings at the band edges", "method": {"name": "r²SCAN with spin–orbit coupling", "program": "dft", "known_error": "In our tests on 11 semiconductors with no atom heavier than tellurium, r²SCAN's split-off energies were typically 5% under the measured ones (in Carrier and Wei, arXiv:cond-mat/0403409), while its gaps are usually too narrow, and its spin splittings have had only one test against measurement (Sakano et al., arXiv:1205.3005)."}, "notes": ["The bands, and so the gap, were made self-consistent with spin–orbit coupling, with no atom moved.", "The crystal has an inversion, which with time reversal keeps every level twofold, so no band's spins are split.", "Coordinates of k are in the reciprocal axes of the conventional cell.", "The remaining notes are on the crystal's structure and ground state.", "In a crystal of molecules, the gap in r²SCAN+rVV10 was typically 35 to 45% narrower than by G₀W₀ in our tests."], "caution": "The crystal's structure or ground state is in some doubt; see the notes after the results.", "structure": {"cell": {"a": 4.729, "b": 12.163, "c": 9.144, "beta": 94.18}, "sites": [["C", "4e", 0.0901, 0.2032, 0.4882], ["C", "4e", 0.0893, 0.6877, 0.8976], ["C", "4e", 0.0926, 0.0079, 0.4422], ["C", "4e", 0.1805, 0.5844, 0.8609], ["C", "4e", 0.1845, 0.1159, 0.4095], ["C", "4e", 0.3362, 0.0465, 0.1706], ["C", "4e", 0.3697, 0.5681, 0.7371], ["C", "4e", 0.3835, 0.1323, 0.2911], ["H", "4e", 0.1222, 0.0555, 0.1167], ["H", "4e", 0.1589, 0.2143, 0.9619], ["H", "4e", 0.1548, 0.7583, 0.8355], ["H", "4e", 0.325, 0.6321, 0.6545], ["H", "4e", 0.3603, 0.2155, 0.2473], ["H", "4e", 0.3976, 0.6251, 0.1611], ["H", "4e", 0.4084, 0.0792, 0.7212], ["H", "4e", 0.4868, 0.059, 0.087]], "relaxed_in": "r²SCAN+rVV10", "starting_structure": "a measured one from the Crystallography Open Database"}, "values": {"r²SCAN_gap_without_the_coupling_eV": 2.65, "r²SCAN_gap_with_the_coupling_eV": 2.65, "valence_top_at": "zone-boundary point k = (0.5, 0, 0)", "conduction_bottom_at": "zone-boundary point k = (0.5, 0, 0)", "valence_spin_splitting_meV": 0, "valence_spin_splitting_coefficient_α_eV_Å": 0, "conduction_spin_splitting_meV": 0, "conduction_spin_splitting_coefficient_α_eV_Å": 0}, "ground_state": {"method": "r²SCAN+rVV10", "program": "dft", "energy_above_hull_meV_per_atom": 90, "magnetic_order": "none"}, "notes_on_the_results": {"notes": ["Without the coupling, neither edge is a threefold level that lies clear of the other bands, so no split-off energy is given.", "The remaining notes are on the crystal's structure and ground state.", "Its volume ends 7% smaller than in the measured structure from which it began. The calculation leaves out thermal and zero-point expansion.", "Another structure of this formula, one from the Materials Project in space group P-3m1, whose strongest bonds, judged by their lengths, form layers, lies 50 meV per atom below the crystal."]}, "run_times": {"this_property": ["r²SCAN single point, 2 runs (64 atoms): 16 s (72 k-points) and 17 s (24 k-points) on 16 vCPUs (Intel Xeon).", "r²SCAN single point with band energies, 3 runs (64 atoms, 24 k-points): from 11 s (bands at 30 k-points) to 40 s (bands at 71 k-points) on 16 vCPUs (Intel Xeon), summing to 71 s.", "r²SCAN+SOC single point with band energies (64 atoms, 24 k-points, with a search for the band edges over many further k-points): 21 s on 16 vCPUs (Intel Xeon).", "Together these used 33 vCPU-minutes."]}}